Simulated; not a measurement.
{"formula": "MnRh3", "space_group": "Pmmn", "property": "orbital make-up of the electronic states", "method": {"name": "r²SCAN, with Löwdin's projections of the states", "program": "our DFT code", "known_error": "In our tests on 61 crystals, our DFT code and VASP agreed within 0.05 eV on a centre and 1 point on a share nine times in ten, but another choice of orbitals often changes a share by 10 to 60% of itself, and typically moves a centre by 0.1 eV, or by 0.3 for an early metal's d and 0.7 for a metal's p."}, "notes": ["Our DFT code projects the states on free atoms' orbitals, made orthogonal by Löwdin's method, and our own script averages over energy, so counts and shares are approximate.", "A shell's centre is the mean energy of the middle 80% of its filled states, over all its element's atoms, and its marks are the means around their 10% and 90% points. Its count includes its share of the bonds, so a formally empty shell has one too.", "Energies are from the Fermi level, and states are counted down to −12 eV. A shell may have gaps between its marks, so its centre is a mean and needn't be a level. Weight in a distant band can pull a mark far out, and the centre too.", "Densities of states are of both spins, and are converged to about 5%, except beside narrow peaks and in dips. Those at the Fermi level are averaged over about 0.1 eV, so beside a steep edge they take in its tail.", "The rest of the states lies in shells that aren't named, such as most elements' outer s, or in no orbital, as between the atoms. Most metals' empty p shells aren't projected on, so their neighbours' counts and shares take in part of that weight.", "The remaining notes are on the crystal's structure and ground state.", "r²SCAN can give a metal moments that are too large, or that the real one lacks, and can choose the wrong order."], "values": {"filled_shells": {"Mn 3d": {"electrons_per_atom": 5.5, "centre_eV": -2.87, "lower_mark_eV": -5.0, "upper_mark_eV": -0.9}, "Rh 4d": {"electrons_per_atom": 8.3, "centre_eV": -2.92, "lower_mark_eV": -5.2, "upper_mark_eV": -0.6}}, "states_at_the_fermi_level_per_eV_per_atom": 1.25, "mean_states_per_eV_per_atom_in_ranges_from_the_fermi_level": {"−1.5 to 0 eV": 1.24, "−0.3 to 0 eV": 1.26, "0 to 0.3 eV": 1.02, "0 to 1.5 eV": 0.76}, "shares_at_the_fermi_level_percent": {"Rh 4d": 82, "Mn 3d": 12, "the rest": 6}, "states_at_the_fermi_level_per_eV_per_atom_of_its_element": {"Mn 3d": 0.62, "Rh 4d": 1.36}}, "structure": {"origin_choice": 2, "cell": {"a": 4.357, "b": 5.407, "c": 4.672}, "sites": [["Mn", "2a", 0.25, 0.25, 0.1683], ["Rh", "2b", 0.25, 0.75, 0.1664], ["Rh", "4e", 0.25, 0.0004, 0.6665]], "relaxed_in": "r²SCAN", "starting_structure": "a calculated one from the Alexandria database"}, "ground_state": {"method": "r²SCAN", "program": "our DFT code", "energy_above_hull_meV_per_atom": 31, "magnetic_order": "antiferromagnetic"}, "notes_on_the_results": {"notes": ["Within 1.5 eV of the Fermi level the density of states, per eV and atom and averaged over about 0.1 eV, is highest (1.43) at −0.85 eV. Within 1.5 eV of the Fermi level it is lowest (0.20) at +1.20 eV.", "The remaining notes are on the crystal's structure and ground state.", "Another structure of this formula, one built by analogy with a form of CrRh₃, in space group Pm-3m, lies 25 meV per atom below the crystal."]}, "run_times": {"this_property": ["Our DFT code, r²SCAN single point with density of states (16 atoms, 224 k-points, 1,260-point k-mesh for the density of states, spin-polarised): 2.5 min on 16 vCPUs (Intel Xeon)."]}}